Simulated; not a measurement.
{"formula": "CoRu7", "space_group": "P-6m2", "property": "core-level shift in X-ray photoemission", "of": {"line": "Ru 3d", "reference": "ruthenium, in space group 194"}, "method": {"name": "r²SCAN without spin–orbit coupling, with a core electron lifted to the Fermi level on one atom in a supercell of 64 atoms, and the valence electrons relaxed (ΔSCF). Our own script subtracts the reference crystal's result", "program": "VASP 6.6.1", "known_error": "Our only tests on magnets were ten lines of Fe, Co, Ni, NiO, Co₃Sn₂S₂, CuBi₂O₄ and VN (to which r²SCAN gives moments), of which divalent Cu's lay 1.5 eV below the measured one, and the others from 0.7 below to 0.4 above, while in ionic oxides without moments most lines were about 1 eV too high."}, "notes": ["The sites of Ru are numbered as the structure lists them, and a value without a site is the mean over its atoms.", "A positive shift is a higher binding energy than the reference's. The initial-state part is from the level's depth in the ground state, and the screening part is positive where the hole is screened less well than in the reference. Satellites, vibrations and surfaces are left out.", "The level's depth is from the crystal's own cell, and the screening part from two runs of the supercell with the same settings, with the hole and without. There the hole's atom is a species of its own, and the others may have softer PAW files.", "The reference was calculated at its measured structure.", "The remaining notes are on the crystal's structure and ground state.", "r²SCAN puts the magnetic metals Cr, Fe and Co too low in energy beside many of their compounds, so one that has been made can seem unstable, most of all where that element is among its competing phases.", "r²SCAN can give a metal moments that are too large, or that the real one lacks, and can choose the wrong order."], "caution": "The crystal's structure or ground state is in some doubt; see the notes after the results.", "structure": {"cell": {"a": 5.368, "c": 4.224}, "sites": [["Co", "1a", 0, 0, 0], ["Ru", "1d", "1/3", "2/3", 0.5], ["Ru", "3j", 0.5001, 0.4999, 0], ["Ru", "3k", 0.838, 0.162, 0.5]], "relaxed_in": "r²SCAN", "starting_structure": "an ordered model of a disordered alloy, made by putting other elements into a structure from the Materials Project or the Crystallography Open Database and relaxing it with the learned potential PET-OMat"}, "values": {"binding_energy_from_the_fermi_level_eV": 279.99, "binding_energy_shift_eV": -0.01, "initial_state_part_eV": 0.01, "screening_part_eV": -0.02, "binding_energy_from_the_fermi_level_by_site_eV": {"Ru1": 280.05, "Ru2": 279.98, "Ru3": 279.98}, "binding_energy_shift_by_site_eV": {"Ru1": 0.05, "Ru2": -0.02, "Ru3": -0.02}, "initial_state_part_by_site_eV": {"Ru1": 0.01, "Ru2": 0.02, "Ru3": 0.01}, "screening_part_by_site_eV": {"Ru1": 0.04, "Ru2": -0.04, "Ru3": -0.02}, "counted_from": "the Fermi level", "reference_counted_from": "the Fermi level"}, "ground_state": {"method": "r²SCAN", "program": "our DFT code", "energy_above_hull_meV_per_atom": 77, "magnetic_order": "antiferromagnetic"}, "notes_on_the_results": {"notes": ["The spins were started in the crystal's antiferromagnetic order. The reference, ruthenium, is calculated with no moments allowed, so any shift includes what the moments themselves do.", "The remaining notes are on the crystal's structure and ground state.", "A non-collinear magnetic order, of which none was calculated, is likely to be lower."]}, "run_times": {"this_property": ["VASP, r²SCAN ground state with its core levels, 2 runs: 35 s (2 atoms, 9,216 k-points) and 28 min (16 atoms, 432 k-points, spin-polarised) on 16 vCPUs (AMD EPYC).", "VASP, r²SCAN ΔSCF core-level binding energy from a ground state and a core-hole run, 4 runs: from 7.2 min (36 atoms, 4×4×4 k-mesh) to 3.0 h (64 atoms, 3×3×3 k-mesh, spin-polarised) on 16 vCPUs, summing to 5.5 h.", "Together these used 96 vCPU-hours.", "Its runs, timed or not, include those on its reference."]}}